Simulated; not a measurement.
{"formula": "Sr2OIF", "space_group": "Cmme", "property": "spin–orbit splittings at the band edges", "method": {"name": "r²SCAN with spin–orbit coupling", "program": "dft", "known_error": "In our tests on 11 semiconductors with no atom heavier than tellurium, r²SCAN's split-off energies were typically 5% under the measured ones (in Carrier and Wei, arXiv:cond-mat/0403409), while its gaps are usually too narrow, and its spin splittings have had only one test against measurement (Sakano et al., arXiv:1205.3005)."}, "notes": ["The bands, and so the gap, were made self-consistent with spin–orbit coupling, with no atom moved.", "The crystal has an inversion, which with time reversal keeps every level twofold, so no band's spins are split.", "Coordinates of k are in the reciprocal axes of the conventional cell.", "The remaining notes are on the crystal's structure and ground state.", "The gap in r²SCAN+rVV10 is typically 20 to 30% too narrow, by our tests."], "structure": {"cell": {"a": 6.032, "b": 13.343, "c": 6.017}, "sites": [["Sr", "8m", 0, 0.0839, 0.2283], ["O", "4a", 0.25, 0, 0], ["I", "4g", 0, 0.25, 0.744], ["F", "4b", 0.25, 0, 0.5]], "relaxed_in": "r²SCAN+rVV10", "starting_structure": "a calculated one, made by putting other elements into a structure from the Materials Project or the Crystallography Open Database and relaxing it with the learned potential PET-OMat"}, "values": {"r²SCAN_gap_without_the_coupling_eV": 3.57, "r²SCAN_gap_with_the_coupling_eV": 3.57, "valence_top_at": "zone-boundary point k = (0, 0, 0.5)", "conduction_bottom_at": "Γ", "valence_spin_splitting_meV": 0, "valence_spin_splitting_coefficient_α_eV_Å": 0, "conduction_spin_splitting_meV": 0, "conduction_spin_splitting_coefficient_α_eV_Å": 0}, "ground_state": {"method": "r²SCAN+rVV10", "program": "dft", "energy_above_hull_meV_per_atom": 13, "magnetic_order": "none"}, "notes_on_the_results": {"notes": ["Without the coupling, neither edge is a threefold level that lies clear of the other bands, so no split-off energy is given."]}, "run_times": {"this_property": ["r²SCAN single point, 2 runs (10 atoms): 9 s (36 k-points) and 20 s (144 k-points) on 4 vCPUs (Intel Xeon).", "r²SCAN single point with band energies, 2 runs (10 atoms, 36 k-points): 17 s (bands at 15 k-points) and 19 s (bands at 64 k-points) on 4 vCPUs (Intel Xeon).", "r²SCAN+SOC single point with band energies (10 atoms, 36 k-points, with a search for the band edges over many further k-points): 13 s on 16 vCPUs (Intel Xeon).", "Together these used 7.8 vCPU-minutes."]}}